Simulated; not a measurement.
{"formula": "Cs2ReBrCl5", "space_group": "I4mm", "property": "Bader charges", "method": {"name": "r²SCAN+rVV10, with Bader's analysis of the density", "program": "our DFT code", "known_error": "In our tests on over 100 crystals, our DFT code's and VASP's mean charges of an element differed by 0.01 e in the median, and by about 0.3 e at most, in perchlorates, where our DFT code's match a calculation with all the electrons."}, "notes": ["A Bader charge is not an oxidation state: in a salt it's usually smaller, and in an alloy it also counts how the atoms share the space.", "Our own script averages the atoms' charges, and gives any maximum of the density on a bond between two like atoms of a non-metal or metalloid to those atoms.", "The values leave out spin–orbit coupling.", "The remaining notes are on the crystal's structure and ground state.", "Without a U, the gap in r²SCAN+rVV10 of a compound with moments on an open d shell can be several times too narrow.", "With spin–orbit coupling a gap in r²SCAN+rVV10 is usually too narrow, so it needn't be nearer the real one than the gap without.", "The magnetic orders were compared without spin–orbit coupling, which is strong on Re, and can change which is lowest.", "r²SCAN+rVV10 can choose the wrong magnetic order, or give one to a crystal that really has none."], "values": {"mean_charges_e": {"Cs": 0.87, "Re": 1.77, "Br": -0.52, "Cl": -0.6}, "mean_basin_volumes_Å3": {"Cs": 35.3, "Re": 13.6, "Br": 34.0, "Cl": 30.1}}, "structure": {"cell": {"a": 7.301, "c": 10.128}, "sites": [["Cs", "4b", 0, 0.5, 0], ["Re", "2a", 0, 0, 0.2501], ["Br", "2a", 0, 0, 0.0013], ["Cl", "2a", 0, 0, 0.4841], ["Cl", "8c", 0.2295, 0.2295, 0.2498]], "relaxed_in": "r²SCAN+rVV10", "starting_structure": "a calculated one from the Alexandria database"}, "ground_state": {"method": "r²SCAN+rVV10", "program": "our DFT code", "energy_above_hull_meV_per_atom": 2, "magnetic_order": "antiferromagnetic"}, "run_times": {"this_property": ["Our DFT code, r²SCAN+rVV10 single point with Bader charges (18 atoms, 72 k-points, spin-polarised): 27 s on 16 vCPUs (Intel Xeon)."]}}